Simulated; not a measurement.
{"formula": "CaZrSe3", "space_group": "Pnma", "property": "spin–orbit splittings at the band edges", "method": {"name": "r²SCAN with spin–orbit coupling", "program": "dft", "known_error": "In our tests on 11 semiconductors with no atom heavier than tellurium, r²SCAN's split-off energies were typically 5% under the measured ones (in Carrier and Wei, arXiv:cond-mat/0403409), while its gaps are usually too narrow, and its spin splittings have had only one test against measurement (Sakano et al., arXiv:1205.3005)."}, "notes": ["The bands, and so the gap, were made self-consistent with spin–orbit coupling, with no atom moved.", "The crystal has an inversion, which with time reversal keeps every level twofold, so no band's spins are split."], "caution": "The crystal's structure or ground state is in some doubt; see the notes after the results.", "values": {"r²SCAN_gap_without_the_coupling_eV": 0.51, "r²SCAN_gap_with_the_coupling_eV": 0.47, "valence_top_at": "Γ", "conduction_bottom_at": "Γ", "valence_spin_splitting_meV": 0, "valence_spin_splitting_coefficient_α_eV_Å": 0, "conduction_spin_splitting_meV": 0, "conduction_spin_splitting_coefficient_α_eV_Å": 0}, "structure": {"cell": {"a": 8.746, "b": 3.864, "c": 14.565}, "sites": [["Ca", "4c", 0.101, 0.25, 0.201], ["Zr", "4c", 0.3068, 0.25, 0.9545], ["Se", "4c", 0.0023, 0.25, 0.3945], ["Se", "4c", 0.1749, 0.25, 0.7934], ["Se", "4c", 0.3419, 0.25, 0.543]], "relaxed_in": "r²SCAN+rVV10", "starting_structure": "a calculated one from the Alexandria database"}, "ground_state": {"method": "r²SCAN+rVV10", "program": "dft", "energy_above_hull_meV_per_atom": 65, "magnetic_order": "none"}, "notes_on_the_results": {"notes": ["Without the coupling, neither edge is a threefold level that lies clear of the other bands, so no split-off energy is given.", "The remaining notes are on the crystal's structure and ground state.", "In r²SCAN+rVV10, a gap as narrow as this crystal's is often half the real one, or less."]}, "run_times": {"this_property": ["r²SCAN single point, 2 runs (20 atoms): 13 s (20 k-points) and 68 s (84 k-points) on 4 vCPUs (Intel Xeon).", "r²SCAN single point with band energies (20 atoms, 48 k-points, bands at 90 k-points): 16 s on 16 vCPUs (AMD EPYC).", "r²SCAN single point with band energies (20 atoms, 48 k-points, bands at 5 k-points): 28 s on 4 vCPUs (Intel Xeon).", "r²SCAN+SOC single point with band energies (20 atoms, 36 k-points, with a search for the band edges over many further k-points): 66 s on 16 vCPUs (Intel Xeon).", "Together these used 29 vCPU-minutes."]}}